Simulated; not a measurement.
{"film": "amorphous In–Ga–Zn oxide (In:Ga:Zn = 3:1:1)", "defect": "one added H", "method": "Plane-wave PAW DFT in VASP 6.6.1, with the potentials In_d, Ga_d_GW, Zn, O and H, at 450 eV, in a periodic amorphous cell of about 72 metal atoms, made self-consistent at the one k-point (¼, ¼, ¼). Each run begins with a rough one in PBEsol, which in a charged cell gives a BRMIX warning, as it starts from neutral atoms. Every run is a single point at a structure that r²SCAN relaxed in our DFT code, in a cell that a learned potential had quenched. A defect's structure is a minimum from a search about one site. It needn't be the lowest there, nor its charge the stable one. The cell has one defect for about 100 O, and a uniform background cancels any charge. Its O are matched to the perfect film's by the least movement, which also names any vacant site, and a distance from the defect is from the nearest of that site and its H. r²SCAN and LAK are meta-GGAs, and HSE06 is a screened hybrid. A quadrupole coupling, as NMR sees it, is C_Q = eQV_zz/h, where V_zz is the largest principal value in size of the electric field gradient at the nucleus, with the atoms at rest and no spin. η is that tensor's asymmetry, from 0 to 1, and near 1 the sign of C_Q means little. Q is 2.85783 for ²H, −25.58 for ¹⁷O, 772 for ¹¹⁵In, 107 for ⁷¹Ga and 122 for ⁶⁷Zn, in mb (Pyykkö, Mol. Phys. 116, 1328, 2018), the last good to 8%. The cores are frozen, so their polarisation is left out. The atoms described are any H, any hydroxyl's O, the nearest metal to any H on metal and, where electrons are trapped, the nearby metal or pair of metals whose spheres gain most s electrons in r²SCAN. Beside an H, those must also match the metals that hold the electrons in our DFT code. If that leaves no O or no metal, the most changed one is added, which is that within 4 Å whose 1s level the defect moves most, up or down. In, Ga and Zn count as bonded to O within 2.65, 2.35 and 2.5 Å, and to H within 2.45, 2.2 and 2.25, and H to O within 1.3.", "film's_making": "The film is modelled by 8 cubic, periodic and stoichiometric cells of 168 atoms, with no surface and no hydrogen of their own. A learned potential cooled each from a melt, at 10 K/ps from 1,900 to 700 K, at no pressure. r²SCAN relaxed the cells to zero pressure, though a cube keeps a shear stress of about 1 GPa, and aged them: it put a vacancy (neutral, and +2) or a proton at each O, or a hydride beside each metal atom, relaxed, undid that and relaxed again, and kept any form that was over 0.04 eV lower with no O–O or metal–metal bond. A wider search can still find lower ones. A sputtered or ALD film isn't made so, and its structure may differ.", "known_errors": "Against PySCF's r²SCAN with all electrons in 11 small molecules, the gradients at In, Ga and Zn were on average 10 to 12% too small with the usual potentials, and 2 to 4% with semicore ones, which free the next s and p shells. With either they were about 4% too small at O, and 3% too large at H. In four cells of amorphous InGaZnO₄, semicore potentials raised In's by 10%, Ga's by 9% and Zn's by 4%. No value here is corrected for that. In five defects' cells with the usual potentials, a cutoff of 600 eV or four k-points moved an element's in r²SCAN by under 1% on average. No larger cell was tried, and no second code has repeated a film.", "lab_check": "Against seven measured couplings of Zn, Ga and O in crystalline oxides and hydroxides, r²SCAN's median miss was 20%, which misses our bar of 15%, LAK's 20% and HSE06's 18%. r²SCAN's were 20 to 26% too small at three Ga, 43% at the one Zn, and up to 17% too large at three O. With semicore potentials, which we tried afterwards, its median miss was 18%. We found none at In or H, or in a film.", "series": "Quadrupole couplings: added H atoms in amorphous In–Ga–Zn oxide (In:Ga:Zn = 3:1:1)", "cell": {"name": "cell 6, site 84", "atoms_with_no_defect": "In42 Ga14 Zn14 O98", "side_Å": 13.04, "film's_density_g/cm³": 6.27}, "charge": "−1", "hydrogen_is": "a hydroxyl", "atoms_within_4_Å_of_the_defect_or_described_below,_by_their_numbers_in_this_cell,_xyz_in_Å": "H 168: 0.00 0.00 0.00; O 101: -0.03 0.11 0.98; O 116: 0.44 0.12 -1.66; O 142: -0.69 -2.18 -0.13; Ga 55: 0.86 -1.75 -1.46; In 36: -1.08 1.95 1.09; In 24: 2.21 0.38 1.36; Ga 45: -0.79 -2.11 1.79; O 106: 1.04 2.44 1.62; In 15: -1.12 1.33 -2.58; Zn 59: 2.34 0.72 -1.92; O 84: -0.95 2.84 -0.86; O 102: -2.94 0.76 0.84; Ga 42: 2.25 -2.26 1.20; O 159: -0.99 -0.89 3.21; O 157: 3.15 1.51 -0.33; O 73: 2.16 -2.95 -0.61; Ga 52: -3.68 -0.27 -0.48; O 87: -3.07 0.43 -2.15; O 104: -0.19 -2.66 -2.68; O 113: 0.85 -3.01 2.18; O 153: 2.67 -1.18 -2.45; In 9: -2.05 -2.84 -1.67", "about_this_form": ["In r²SCAN this form's highest filled level lies over the conduction edge or within 0.3 eV of it, so in a larger cell the band may take its electrons.", "Its H is bonded as at charge +1, and metals nearby trap the two further electrons. Except in Ga-rich films with no In, such forms nearly always lie over their site's form at +1 in HSE06, even with the Fermi level at the conduction edge.", "The film doesn't go back once this defect is undone, so its changes include a lasting rearrangement."], "nuclei": [{"nucleus": "²H of atom 168", "is": "a hydroxyl's H", "neighbours_(and_how_many_O_each_metal_has)": "nearest O at 0.984 and 1.72 Å; its O has In at 2.12 Å (6 O), In at 2.28 Å (5 O)", "C_Q_MHz": {"r²SCAN": 0.23, "LAK": 0.229, "HSE06": 0.232}, "η": {"r²SCAN": 0.11, "LAK": 0.11, "HSE06": 0.11}}, {"nucleus": "¹⁷O of atom 101", "is": "a hydroxyl's O", "neighbours_(and_how_many_O_each_metal_has)": "In at 2.12 Å (6 O), In at 2.28 Å (5 O); H at 0.984 Å", "from_the_defect_Å": 0.98, "in_the_perfect_film": "Ga at 1.85 Å (4 O), Ga at 1.93 Å (5 O), In at 2.04 Å (6 O)", "moved_from_there_Å": 2.01, "in_the_perfect_film_in_r²SCAN": {"C_Q_MHz": 5.0, "η": 0.29}, "C_Q_MHz": {"r²SCAN": -4.32, "LAK": -4.74, "HSE06": 4.35}, "η": {"r²SCAN": 0.99, "LAK": 0.84, "HSE06": 0.99}}, {"nucleus": "¹¹⁵In of atom 24", "is": "a metal with a share of the trapped electrons", "neighbours": "O at 2.23, 2.25, 2.28, 2.28 and 2.39 Å; nearest metal Ga at 2.65 Å", "from_the_defect_Å": 2.62, "in_the_perfect_film": "O at 2.04, 2.14, 2.15, 2.18, 2.29 and 2.32 Å; nearest metal In at 2.91 Å", "moved_from_there_Å": 0.39, "s_electrons_gained_in_r²SCAN": 0.1, "in_the_perfect_film_in_r²SCAN": {"C_Q_MHz": 278, "η": 0.53}, "C_Q_MHz": {"r²SCAN": -219, "LAK": -235, "HSE06": -240}, "η": {"r²SCAN": 0.5, "LAK": 0.47, "HSE06": 0.49}}, {"nucleus": "⁷¹Ga of atom 42", "is": "a metal with a share of the trapped electrons", "neighbours": "O at 1.87, 1.87 and 1.93 Å; nearest metal In at 2.65 Å", "from_the_defect_Å": 3.41, "in_the_perfect_film": "O at 1.82, 1.83, 1.85 and 1.86 Å; nearest metal In at 2.86 Å", "moved_from_there_Å": 0.65, "s_electrons_gained_in_r²SCAN": 0.08, "in_the_perfect_film_in_r²SCAN": {"C_Q_MHz": 18.3, "η": 0.67}, "C_Q_MHz": {"r²SCAN": 13.6, "LAK": 14.7, "HSE06": 14.6}, "η": {"r²SCAN": 0.7, "LAK": 0.9, "HSE06": 0.76}}], "other_atoms_within_4_Å": {"columns": "the atom (and its neighbours), its distance from the defect in Å, C_Q in MHz in the perfect film in r²SCAN, the same here in r²SCAN, LAK and HSE06, and η here in r²SCAN", "rows": ["O 116 (InGaZn) 1.72 4.81 5.05 4.83 5.22 0.82", "O 142 (InGa2) 2.30 4.73 6.24 5.84 6.50 0.52", "Ga 55 (5 O) 2.43 15.6 13.4 13.6 13.8 0.48", "In 36 (6 O, was 5 O) 2.48 303 -100 -99 -106 0.43", "Ga 45 (4 O) 2.88 -12.4 -18.9 -19.1 -19.5 0.66", "O 106 (In4) 3.11 3.43 -2.38 -2.27 -2.53 0.92", "In 15 (6 O) 3.11 -162 109 109 118 0.39", "Zn 59 (4 O) 3.11 -15.4 19.2 19.6 19.5 0.75", "O 84 (In4) 3.12 1.96 -1.25 1.16 -1.34 0.94", "O 102 (In2Ga) 3.15 4.58 3.81 3.49 4.05 0.84", "O 159 (In2Ga) 3.48 5.21 5.20 4.75 5.50 0.83", "O 157 (In3Zn) 3.51 2.33 2.89 2.74 3.05 0.46", "O 73 (InGa2Zn, was InGaZn) 3.71 2.95 2.76 2.60 2.76 0.36", "Ga 52 (4 O) 3.72 -21.8 -21.5 -21.4 -22.4 0.50", "O 87 (In3Ga) 3.77 2.27 2.33 2.19 2.45 0.25", "O 104 (InGa2) 3.78 5.46 5.22 4.83 5.48 0.44", "O 113 (InGa2) 3.81 5.22 5.65 5.24 5.89 0.42", "O 153 (In2GaZn) 3.81 -2.19 -2.12 -2.03 -2.25 0.59", "In 9 (5 O) 3.88 114 126 124 135 0.42"]}, "run_times": ["r²SCAN ground state, with core levels and field gradients, in VASP, 2 runs (168 to 169 atoms): 885 to 889 s each on 16 vCPUs (AMD EPYC, Intel Xeon).", "LAK ground state, with core levels and field gradients, in VASP (169 atoms): 703 s on 16 vCPUs (Intel Xeon).", "HSE06 ground state, with core levels and field gradients, in VASP (169 atoms): 2,630 s on 16 vCPUs (Intel Xeon)."]}